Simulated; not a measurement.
{"formula": "AuPSe4", "space_group": "P-1", "property": "band gap under pressure", "method": {"name": "r²SCAN+rVV10, from cells of slightly less and more volume with the shape and atoms relaxed, at 0 K", "program": "dft", "known_error": "In our tests of r²SCAN on nine mostly stiff crystals without moments, the gap's dE/d ln V was on average 1.0 eV from the measured one and its dE/dP 7 meV per GPa, though a soft crystal's error per GPa can be many times that."}, "notes": ["Its molecules, chains or layers are only weakly bound to one another, so the modulus, and any slope per GPa, is rough.", "The slopes leave out spin–orbit coupling, which can change them."], "caution": "The crystal's structure or ground state is in some doubt; see the notes after the results.", "values": {"gap_slope_with_pressure_meV_per_GPa": -104, "gap_slope_with_log_volume_eV": 1.2, "least_direct_gap_slope_with_log_volume_eV": 1.49, "hydrostatic_bulk_modulus_GPa": 11.6}, "structure": {"cell": {"a": 6.006, "b": 7.305, "c": 8.067, "alpha": 82.4, "beta": 96.17, "gamma": 80.42}, "sites": [["Au", "1a", 0, 0, 0], ["Au", "1h", 0.5, 0.5, 0.5], ["P", "2i", 0.1959, 0.7225, 0.739], ["Se", "2i", 0.1219, 0.2545, 0.1452], ["Se", "2i", 0.1552, 0.7496, 0.4615], ["Se", "2i", 0.331, 0.9574, 0.8402], ["Se", "2i", 0.4295, 0.4465, 0.7984]], "relaxed_in": "r²SCAN+rVV10", "starting_structure": "a calculated one from the Open Quantum Materials Database"}, "ground_state": {"method": "r²SCAN+rVV10", "program": "dft", "energy_above_hull_meV_per_atom": 0, "band_gap_eV": 1.03, "band_gap_with_spin_orbit_eV": 1.04, "magnetic_order": "none"}, "notes_on_the_results": {"notes": ["With 2% less and more volume (steps of 0.02 in ln V), and the shape and atoms relaxed, the pressure changes by +0.25 and −0.21 GPa, which is a bulk modulus of 11.6 GPa. Each 1% of volume changes a by 0.27%, b by 0.37% and c by 0.39%, and the angles too.", "The r²SCAN+rVV10 gap changes by −23 meV when squeezed and by +25 meV when stretched, so dE/d ln V is 1.20 eV and dE/dP is −104.1 meV per GPa.", "The least direct gap changes by −30 meV when squeezed and by +29 meV when stretched, so its dE/d ln V is 1.49 eV and its dE/dP is −128.7 meV per GPa.", "The remaining notes are on the crystal's structure and ground state.", "The crystal's relaxation moved far from the starting structure.", "At its size, the gap in r²SCAN+rVV10 is typically 20 to 40% too narrow, by our tests, and can be under half the real one."]}, "run_times": {"this_property": ["r²SCAN+rVV10 relaxation in a fixed cell, 11 runs (12 atoms, 120 k-points): from 25 s (3 steps) to 50 s (6 steps) on 16 vCPUs (AMD EPYC), summing to 6.5 min.", "r²SCAN+rVV10 single point with band energies, 3 runs (12 atoms, 36 k-points, bands at 80 k-points): 14 to 15 s each on 16 vCPUs (AMD EPYC), summing to 43 s.", "Together these used 1.9 vCPU-hours."]}}